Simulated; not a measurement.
{"formula": "PdBe12", "space_group": "I4/mmm", "property": "plasma frequency and Fermi velocity", "method": {"name": "r²SCAN", "program": "The DFT code and BoltzTraP2 26.3.1", "known_error": "In our tests on 28 metals, its plasma frequencies missed the measured ones by 13% in the median and were mostly too high, most of all in the magnets Fe and FeSn, at 1.7 and 2.6 times the measured."}, "notes": ["BoltzTraP2 interpolated the bands from 195 irreducible k-points. The sums over the Fermi surface are at 300 K, without spin–orbit coupling. The plasma frequency is Drude's, unscreened. All electrons are taken to have one mean free path λ, which isn't calculated. Correlations that make electrons heavier are left out."], "values": {"plasma_frequency_eV": 3.97, "rms_fermi_velocity_1e5_m_per_s": 6.21, "resistivity_times_mean_free_path_1e-16_ohm_m2": 20.9, "lowest_plasma_frequency_eV": 3.59, "highest_plasma_frequency_eV": 4.63, "resistivity_times_mean_free_path_along_best_axis_1e-16_ohm_m2": 15.7, "resistivity_times_mean_free_path_along_worst_axis_1e-16_ohm_m2": 25.0}, "structure": {"cell": {"a": 7.256, "c": 4.182}, "sites": [["Pd", "2a", 0, 0, 0], ["Be", "8f", 0.25, 0.25, 0.25], ["Be", "8i", 0.3489, 0, 0], ["Be", "8j", 0.2758, 0.5, 0]], "relaxed_in": "r²SCAN", "starting_structure": "a calculated one from the Materials Project"}, "ground_state": {"method": "r²SCAN", "program": "dft", "energy_above_hull_meV_per_atom": 88, "magnetic_order": "none"}, "notes_on_the_results": {"notes": ["The plasma frequency is 3.59 eV in the ab plane and 4.63 along c, with a root mean square of 3.97. On their own k-mesh, these sums have 0.13 states per eV and atom at the Fermi level.", "The resistivity times λ is 25.0 × 10⁻¹⁶ Ω m² in the ab plane and 15.7 along c, with a harmonic mean of 20.9."]}, "run_times": {"this_property": ["r²SCAN single point with band energies (13 atoms, 384 k-points, bands at 84 k-points): 12 s on 4 vCPUs (AMD EPYC).", "r²SCAN single point with band energies, 2 runs (13 atoms, 384 k-points): 10 s (bands at 195 k-points) and 10 s (bands at 320 k-points) on 16 vCPUs (AMD EPYC).", "BoltzTraP2, band interpolation and Boltzmann transport, 2 runs (13 atoms, 6 bands): 8 s (84 irreducible k-points) and 9 s (195 irreducible k-points) on 4 vCPUs (Intel Xeon).", "Together these used 7.3 vCPU-minutes."]}}